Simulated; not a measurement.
{"material": "Ag(001) on Sr₂TiO₄(001) (K₂NiF₄ structure)", "family": "metal films on oxides and halides", "design": {"metal": "Ag(001)", "substrate": "Sr2TiO4(001)"}, "interface": "Ag(001) on Sr₂TiO₄(001) (K₂NiF₄ structure)", "metal_structure": "fcc", "model": "A clean film on a clean face, at 0 K. It is strained to a common cell with at least six of its atoms to a layer, and never to a smaller one or a multiple of that, even where the two lattices match, so it usually meets the face at many different sites. The work of adhesion is the work to part them, or twice the metal's surface energy if that is less. The contact angle follows from it by the Young–Dupré equation.", "method": "r²SCAN+rVV10 with PAW at 450 eV, in the DFT code. The learned potential PET-MAD searched for the face's reconstruction and the film's placing, and DFT relaxed the lowest that it found, with the ceramic's lower half held and the film's outer layers rigid. There is no dipole correction. Each material's crystal and surface energy, and an insulator's band edges, were calculated once beforehand, and aren't among this design's timed runs.", "check_against_measurements": {"summary": "The work of adhesion was compared with published wetting, mostly read at second hand (Harding 1970, Ogino 1973, Li 1992, Gladkikh 2015, and others). Nearly all is of liquid drops, whose works were divided by 0.78, the median ratio of the liquids' measured tensions to the calculated surface energies. On 46 pairs, changes were 0.73 J/m² off, against 0.84 for predicting none, but changes of substrate alone were no better than predicting none, and Fe, Co and Ni on silica came out about 1 J/m² too low. So the least change is supported only for a change of metal. A single contact angle, fitted to all pairs, does better, at 0.60. Pairs that reacted in the laboratory were left out, though some are allowed here, such as Ti on MgO. The angle was not scored, and the height and the barrier are unchecked. Three pairs that were found later, on Y₂O₃ and BaTiO₃, were missed by 0.4 to 0.6 J/m², and leave those figures nearly as they are. Only 16 of the listed crystals were compared, so the rest are unchecked, as are films of Sb, Bi and compounds.", "properties": {"work of adhesion": {"bar": "missed, with an error in a change of 0.73 J/m² where at most 0.45 was allowed, and 73% of signs right where 80% were needed", "least_change_taken_as_resolved": "0.8 J/m²"}}, "failed": {"a work of adhesion's change between two substrates": "an error in a change of 0.68 J/m², against a bar of 0.45 and 0.60 for predicting no change"}}, "warnings": ["There is no Hubbard U, and no spin unless the metal is a magnet, so electrons that pass to the oxide's cations are poorly described."], "work_of_adhesion_J_per_m2": 0.73, "work_to_part_J_per_m2": 0.73, "work_to_part_before_sides_relax_J_per_m2": 0.83, "work_to_part_by_PET_MAD_J_per_m2": 0.38, "given_back_as_sides_relax_J_per_m2": {"film": 0.08, "ceramic": 0.02}, "contact_angle_degrees": 116, "metal_surface_energy_J_per_m2": 1.29, "ceramic_surface_energy_mean_of_both_faces_J_per_m2": 0.91, "first_layer_above_highest_ceramic_atom_angstrom": 2.65, "first_layer_to_nearest_ceramic_atom": {"Ag–O": {"least_angstrom": 2.5, "mean_angstrom": 3.12, "film_atoms": 9, "film_atoms_near_the_least": 4, "near_means_within_angstrom": 0.35}, "Ag–Sr": {"least_angstrom": 3.06, "mean_angstrom": 3.25, "film_atoms": 9, "film_atoms_near_the_least": 9, "near_means_within_angstrom": 0.35}, "Ag–Ti": {"least_angstrom": 4.5, "mean_angstrom": 4.92, "film_atoms": 9, "film_atoms_near_the_least": 4, "near_means_within_angstrom": 0.35}}, "in_the_top_angstrom_of_a_cell_of_the_bare_face": "1 O and 1 Sr", "area_angstrom2": 75.1, "film_principal_strains": [0.0022, 0.0022], "angle_as_laid_between_film_shortest_in_plane_bond_and_face_shortest_repeat_degrees": 26.6, "k_mesh": [3, 3, 1], "electron_barrier_with_HSE06_edges_eV": 1.19, "ceramic_HSE06_gap_on_its_mesh_eV": 3.54, "barrier_range_over_the_middle_atoms_eV": 0.26, "barrier_definition": "The bulk's HSE06 conduction edge, lined up on the electrostatic potential at the slab's middle atoms, less the slab's r²SCAN+rVV10 Fermi level. The range is the span of those atoms' line-ups. That span is between single sites of a thin, relaxed slab, and isn't the mean's error. In 173 test designs the innermost atoms alone moved the mean by at most about 0.25 eV.", "bulk_HSE06_and_r2SCAN_edges_seconds_on_16_CPUs": 85, "crystals": ["Sr₂TiO₄ is indexed in I4/mmm, with a = 3.875 Å, c = 12.558 Å, as DFT relaxed it. It started from the Crystallography Open Database's entry 1517788, which PET-MAD relaxed first."], "structure_relaxed_by_PET_MAD": {"cell_angstrom": [[3.875, 7.75, 0.0], [-7.75, 3.875, 0.0], [0.0, 0.0, 30.242]], "elements": ["O", "O", "O", "O", "O", "Sr", "Sr", "Sr", "Sr", "Sr", "Ti", "Ti", "Ti", "Ti", "Ti", "O", "O", "O", "O", "O", "O", "O", "O", "O", "O", "Sr", "Sr", "Sr", "Sr", "Sr", "O", "O", "O", "O", "O", "O", "O", "O", "O", "O", "Sr", "Sr", "Sr", "Sr", "Sr", "Ti", "Ti", "Ti", "Ti", "Ti", "O", "O", "O", "O", "O", "O", "O", "O", "O", "O", "Sr", "Sr", "Sr", "Sr", "Sr", "O", "O", "O", "O", "O", "Ag", "Ag", "Ag", "Ag", "Ag", "Ag", "Ag", "Ag", "Ag", "Ag", "Ag", "Ag", "Ag", "Ag", "Ag", "Ag", "Ag", "Ag", "Ag", "Ag", "Ag", "Ag", "Ag", "Ag", "Ag", "Ag", "Ag", "Ag", "Ag", "Ag", "Ag", "Ag", "Ag", "Ag", "Ag", "Ag"], "positions_angstrom": [[-3.874, 3.878, 5.5], [-3.874, 7.753, 5.5], [0.001, 0.003, 5.5], [0.001, 3.878, 5.5], [0.001, 7.753, 5.5], [-1.941, 5.809, 5.659], [-1.941, 9.684, 5.659], [-5.816, 5.809, 5.659], [1.934, 5.809, 5.659], [-1.941, 1.934, 5.659], [-3.876, 3.873, 7.447], [-3.876, 7.748, 7.447], [-3.876, 11.623, 7.447], [-0.001, 3.873, 7.447], [-0.001, 7.748, 7.447], [-1.939, 3.872, 7.456], [-1.939, 7.747, 7.456], [-5.814, 3.872, 7.456], [1.936, 3.872, 7.456], [1.936, 7.747, 7.456], [-3.879, 5.811, 7.457], [-3.879, 9.686, 7.457], [-0.004, 1.936, 7.457], [-0.004, 5.811, 7.457], [-0.004, 9.686, 7.457], [-1.938, 5.812, 9.307], [-1.938, 9.687, 9.307], [-5.812, 5.812, 9.307], [1.938, 5.812, 9.307], [-1.938, 1.938, 9.307], [-3.875, 3.875, 9.466], [-3.875, 7.75, 9.466], [0.0, 0.0, 9.466], [0.0, 3.875, 9.466], [0.0, 7.75, 9.466], [-1.954, 5.804, 11.8], [-1.913, 9.695, 11.81], [-5.806, 5.786, 11.802], [1.94, 5.817, 11.786], [-1.951, 1.949, 11.808], [-3.877, 3.878, 11.949], [-3.881, 7.746, 11.947], [-0.004, -0.002, 11.948], [-0.004, 3.88, 11.947], [-0.0, 7.745, 11.948], [-1.947, 5.813, 13.813], [-1.94, 9.686, 13.804], [-5.819, 5.809, 13.809], [1.931, 5.813, 13.811], [-1.944, 1.942, 13.808], [-3.886, 5.808, 13.816], [-3.866, 9.687, 13.791], [-0.004, 1.934, 13.77], [-0.006, 5.809, 13.796], [0.007, 9.687, 13.828], [-1.941, 3.882, 13.812], [-1.938, 7.748, 13.772], [-5.812, 3.862, 13.826], [1.937, 3.866, 13.784], [1.934, 7.756, 13.805], [-3.876, 3.878, 15.626], [-3.868, 7.785, 15.616], [-0.035, 0.019, 15.616], [0.028, 3.847, 15.615], [-0.036, 7.717, 15.619], [-1.962, 5.862, 15.765], [-1.918, 9.622, 15.788], [-5.876, 5.796, 15.769], [1.953, 5.802, 15.717], [-1.881, 1.975, 15.783], [-2.641, 6.444, 18.452], [-0.129, 5.14, 18.661], [-5.262, 7.834, 18.655], [-3.986, 3.92, 18.758], [-1.5, 2.488, 18.354], [-6.488, 5.282, 18.415], [-1.526, 9.204, 18.332], [1.068, 7.738, 18.683], [-4.078, 10.433, 18.663], [-3.315, 8.45, 20.584], [-0.851, 7.144, 20.608], [1.784, 5.842, 20.684], [-4.629, 5.888, 20.629], [-2.045, 4.515, 20.637], [0.497, 3.204, 20.586], [-5.984, 3.304, 20.612], [-3.413, 1.943, 20.619], [-0.798, 0.737, 20.596], [-2.732, 6.495, 22.704], [-0.149, 5.204, 22.704], [-5.315, 7.787, 22.704], [-4.024, 3.912, 22.704], [-1.44, 2.62, 22.704], [-6.607, 5.204, 22.704], [-1.44, 9.079, 22.704], [1.143, 7.787, 22.704], [-4.024, 10.37, 22.704], [-3.378, 8.433, 24.742], [-0.794, 7.141, 24.742], [1.789, 5.85, 24.742], [-4.669, 5.85, 24.742], [-2.086, 4.558, 24.742], [0.497, 3.266, 24.742], [-5.961, 3.266, 24.742], [-3.378, 1.975, 24.742], [-0.794, 0.683, 24.742]]}, "structure_relaxed_by_DFT": {"cell_angstrom": [[3.875, 7.75, 0.0], [-7.75, 3.875, 0.0], [0.0, 0.0, 30.242]], "elements": ["O", "O", "O", "O", "O", "Sr", "Sr", "Sr", "Sr", "Sr", "Ti", "Ti", "Ti", "Ti", "Ti", "O", "O", "O", "O", "O", "O", "O", "O", "O", "O", "Sr", "Sr", "Sr", "Sr", "Sr", "O", "O", "O", "O", "O", "O", "O", "O", "O", "O", "Sr", "Sr", "Sr", "Sr", "Sr", "Ti", "Ti", "Ti", "Ti", "Ti", "O", "O", "O", "O", "O", "O", "O", "O", "O", "O", "Sr", "Sr", "Sr", "Sr", "Sr", "O", "O", "O", "O", "O", "Ag", "Ag", "Ag", "Ag", "Ag", "Ag", "Ag", "Ag", "Ag", "Ag", "Ag", "Ag", "Ag", "Ag", "Ag", "Ag", "Ag", "Ag", "Ag", "Ag", "Ag", "Ag", "Ag", "Ag", "Ag", "Ag", "Ag", "Ag", "Ag", "Ag", "Ag", "Ag", "Ag", "Ag", "Ag", "Ag"], "positions_angstrom": [[-3.874, 3.878, 5.5], [-3.874, 7.753, 5.5], [0.001, 0.003, 5.5], [0.001, 3.878, 5.5], [0.001, 7.753, 5.5], [-1.941, 5.809, 5.659], [-1.941, 9.684, 5.659], [-5.816, 5.809, 5.659], [1.934, 5.809, 5.659], [-1.941, 1.934, 5.659], [-3.876, 3.873, 7.447], [-3.876, 7.748, 7.447], [-3.876, 11.623, 7.447], [-0.001, 3.873, 7.447], [-0.001, 7.748, 7.447], [-1.939, 3.872, 7.456], [-1.939, 7.747, 7.456], [-5.814, 3.872, 7.456], [1.936, 3.872, 7.456], [1.936, 7.747, 7.456], [-3.879, 5.811, 7.457], [-3.879, 9.686, 7.457], [-0.004, 1.936, 7.457], [-0.004, 5.811, 7.457], [-0.004, 9.686, 7.457], [-1.938, 5.812, 9.307], [-1.938, 9.687, 9.307], [-5.812, 5.812, 9.307], [1.938, 5.812, 9.307], [-1.938, 1.938, 9.307], [-3.875, 3.875, 9.466], [-3.875, 7.75, 9.466], [0.0, 0.0, 9.466], [0.0, 3.875, 9.466], [0.0, 7.75, 9.466], [-1.954, 5.808, 11.773], [-1.915, 9.698, 11.782], [-5.808, 5.789, 11.778], [1.942, 5.82, 11.763], [-1.948, 1.95, 11.782], [-3.87, 3.885, 11.921], [-3.882, 7.742, 11.922], [0.0, -0.004, 11.922], [0.005, 3.885, 11.922], [0.009, 7.738, 11.921], [-1.938, 5.814, 13.778], [-1.928, 9.683, 13.75], [-5.811, 5.807, 13.775], [1.941, 5.811, 13.785], [-1.93, 1.943, 13.758], [-3.884, 5.811, 13.786], [-3.86, 9.688, 13.764], [-0.002, 1.937, 13.742], [-0.003, 5.812, 13.764], [0.01, 9.688, 13.792], [-1.936, 3.882, 13.779], [-1.934, 7.752, 13.739], [-5.809, 3.864, 13.794], [1.94, 3.866, 13.758], [1.939, 7.761, 13.776], [-3.867, 3.869, 15.575], [-3.857, 7.779, 15.57], [-0.018, 0.011, 15.565], [0.029, 3.859, 15.57], [-0.013, 7.732, 15.568], [-1.961, 5.867, 15.738], [-1.909, 9.619, 15.776], [-5.883, 5.792, 15.749], [1.951, 5.803, 15.69], [-1.882, 1.982, 15.772], [-2.662, 6.436, 18.335], [-0.136, 5.164, 18.523], [-5.286, 7.83, 18.507], [-4.012, 3.917, 18.635], [-1.518, 2.506, 18.216], [-6.507, 5.277, 18.288], [-1.533, 9.189, 18.207], [1.092, 7.747, 18.55], [-4.073, 10.416, 18.529], [-3.33, 8.429, 20.413], [-0.842, 7.159, 20.439], [1.783, 5.842, 20.528], [-4.65, 5.887, 20.474], [-2.054, 4.525, 20.474], [0.481, 3.221, 20.413], [-5.99, 3.285, 20.464], [-3.402, 1.948, 20.464], [-0.782, 0.736, 20.426], [-2.733, 6.497, 22.5], [-0.15, 5.205, 22.5], [-5.316, 7.789, 22.5], [-4.025, 3.914, 22.5], [-1.441, 2.622, 22.5], [-6.608, 5.205, 22.5], [-1.441, 9.08, 22.5], [1.142, 7.789, 22.5], [-4.025, 10.372, 22.5], [-3.379, 8.435, 24.537], [-0.796, 7.143, 24.537], [1.788, 5.851, 24.537], [-4.67, 5.851, 24.537], [-2.087, 4.56, 24.537], [0.496, 3.268, 24.537], [-5.962, 3.268, 24.537], [-3.379, 1.976, 24.537], [-0.796, 0.685, 24.537]]}, "run_times": ["search of a film's placings with PET-MAD (106 atoms): 51 s on 16 vCPUs (AMD EPYC).", "r²SCAN+rVV10 relaxation of a slab, 5 runs (36 to 106 atoms): 51 to 296 s each on 16 vCPUs (AMD EPYC).", "r²SCAN+rVV10 levels of a slab (106 atoms): 74 s on 16 vCPUs (AMD EPYC)."]}